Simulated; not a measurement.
{"formula": "BP2H5", "space_group": "P1", "property": "relaxed structure and formation energy", "method": {"name": "r²SCAN+rVV10", "program": "dft", "known_error": "On molecular and organic crystals with hydrogen in our tests, none with a Hubbard U, it put 14 formation energies 0.1 eV per atom below their measured enthalpies, and made volumes 5% too small, on average. Its competing phases and elements may have used any of our builds. Put on one zero, their energies agreed within 0.13 meV per atom in nine of ten, but about one magnetic run in fifty ended in another state."}, "notes": ["The hull is built from a list of measured and predicted phases of these elements, in the same method. Most of those were relaxed by a learned potential and then loosely by DFT, which in a few left the potential's cell as it was.", "The formation energy leaves out zero-point energy, which matters with so much hydrogen.", "A label such as P1 counts that element's sites, in the structure's order.", "Our list of phases has no other structure of this formula, so none was compared.", "The gap in r²SCAN+rVV10 is typically 20 to 30% too narrow, by our tests."], "structure": {"cell": {"a": 4.375, "b": 4.948, "c": 5.091, "alpha": 111.56, "beta": 107, "gamma": 105.16}, "sites": [["B", "1a", 0, 0, 0], ["P", "1a", 0.1698, 0.7442, 0.7393], ["P", "1a", 0.6154, 0.053, 0.7226], ["H", "1a", -0.0858, 0.5373, 0.4282], ["H", "1a", 0.2471, 0.2569, 0.1746], ["H", "1a", 0.2712, 0.5286, 0.8243], ["H", "1a", 0.5475, 0.8229, 0.4206], ["H", "1a", 0.8987, 0.8735, 0.139]], "relaxed_in": "r²SCAN+rVV10", "before_relaxation": {"source": "a calculated one from the Alexandria database", "space_group": "P1", "cell": {"a": 4.469, "b": 4.99, "c": 5.496, "alpha": 111.79, "beta": 102.42, "gamma": 102.56}, "sites": [["B", "1a", 0, 0, 0], ["P", "1a", 0.225, 0.7588, 0.7929], ["P", "1a", 0.6377, 0.026, 0.7318], ["H", "1a", 0.0206, 0.5373, 0.5245], ["H", "1a", 0.1978, 0.2532, 0.1453], ["H", "1a", 0.3342, 0.5696, 0.9053], ["H", "1a", 0.6018, 0.7738, 0.4802], ["H", "1a", 0.9029, 0.8776, 0.1347]]}}, "values": {"formation_energy_eV_per_atom": -0.066, "energy_above_hull_meV_per_atom": 79, "cohesive_energy_eV_per_atom": 3.2, "band_gap_eV": 3.27, "gap_is_direct": false, "least_direct_gap_eV": 3.5, "density_g_per_cm3": 1.45, "volume_Å3_per_atom": 11.15, "magnetic_order": "none", "dimensions_of_bonding": 1, "is_polar": true, "nearest_neighbours_Å": {"B–H": 1.21, "P–H": 1.41}, "neighbours": {"B": "2 H at 1.21 Å (112° apart) and 2 P at 1.94 and 2.00 Å (P–B–P 108°)", "P1": "2 H at 1.41 Å (101° apart), 1 B at 1.94 Å and 1 P at 2.19 Å (B–P–P 110°)", "P2": "1 H at 1.42 Å, 1 B at 2.00 Å and 1 P at 2.19 Å (B–P–P 99°)", "H1, H3 and H4": "1 P at 1.41 to 1.42 Å", "H2 and H5": "1 B at 1.21 Å"}, "lowest_mixture_of_other_formulas": [{"formula": "PH3", "space_group": "Pnma", "share_of_atoms": 0.5, "formation_energy_eV_per_atom": -0.027, "structure_is_from": "our own calculations"}, {"formula": "BPH2", "space_group": "P3m1", "share_of_atoms": 0.5, "formation_energy_eV_per_atom": -0.264, "structure_is_from": "our own calculations"}], "energy_above_that_mixture_meV_per_atom": 79}, "notes_on_the_results": {"notes": ["DFT reaches this structure both by itself and after a learned potential has taken the relaxation's first steps. No distortion of lower symmetry was looked for, except any that an order of spins or orbitals brings, so the crystal may be unstable against one.", "The strongest bonds, judged by their lengths, form chains, and the shortest contact between those is H–H at 2.38 Å. Between atoms other than H it is P–P at 3.59 Å.", "The formation energy is relative to α-rhombohedral B, black P (measured enthalpies usually start from red P or else from white P, which lies higher) and H₂ molecules.", "No moments survive from a start with parallel spins.", "The band gap is indirect, from the zone-boundary point k = (0.5, −0.5, 0) to a point near k = (0.1, 0.07, −0.12). The least direct gap lies at a point near k = (0.24, 0.26, 0.22). Here k is in the reciprocal axes of the conventional cell."]}, "run_times": {"relaxation_and_ground_state": ["The learned potential PET-MAD, first guess at the structure, which DFT may not use (8 atoms): 19 s on 4 vCPUs (AMD EPYC).", "r²SCAN+rVV10 single point, 2 runs (8 atoms, 100 k-points, spin-polarised): 11 s each on 4 vCPUs (Intel Xeon).", "r²SCAN+rVV10 relaxation, 5 runs (8 atoms): from 11 s (100 k-points, 14 steps) to 13 s (80 k-points, 10 steps) on 16 vCPUs (Intel Xeon), summing to 57 s.", "r²SCAN+rVV10 single point with band energies (8 atoms, 120 k-points, bands at 326 k-points): 6 s on 16 vCPUs (Intel Xeon).", "r²SCAN+rVV10 single point with band energies, 2 runs (8 atoms, 120 k-points): 5 s (bands at 15 k-points) and 7 s (bands at 52 k-points) on 4 vCPUs (Intel Xeon).", "Together these used 20 vCPU-minutes."]}}